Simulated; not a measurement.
{"formula": "K4Na2Fe(HF2)3F6", "space_group": "P2", "property": "effective masses", "method": {"name": "r²SCAN+U without spin–orbit coupling or phonons, as the bare bands' conductivity masses, averaged over each edge's carriers at 300 K", "program": "The DFT code and BoltzTraP2 26.3.1"}, "notes": ["A carrier's mass is the harmonic mean over directions.", "The distance to the next band is the least at one k-point, among the states within 0.1 eV of the edge.", "A density-of-states mass is that of one band with both spins which would hold as many carriers.", "The moments are held in their order, which a real crystal may have lost at 300 K. Another order, even of nearly the same energy, can halve or double a heavy mass.", "Values are capped at 50 mₑ. A heavier mass is only rough, and the interpolation's noise can make it far too light.", "These masses can depend strongly on the U, and with the same U two codes differed by a quarter in one of our tests. Real carriers in such a crystal may hop as small polarons, which are left out.", "Coordinates of k are in the reciprocal axes of the conventional cell.", "The remaining notes are on the crystal's structure and ground state.", "In our tests on five chlorides and bromides, the gap in r²SCAN with a U was up to 1.5 eV too narrow. We have tested no fluoride, whose gap may be several eV too narrow.", "r²SCAN+U can choose the wrong magnetic order, or give one to a crystal that really has none."], "caution": "Some of these results are doubtful; see the notes after them.", "values": {"electron_mass_mₑ": "over 50", "electron_masses_by_direction_mₑ": {"along a": "over 50", "along b": "over 50", "normal to the ab plane": "over 50"}, "electron_density_of_states_mass_mₑ": 21, "effective_density_of_conduction_states_at_300_K_per_cm3": 2.4e+21, "conduction_bottom_at": "Γ", "distance_to_the_next_conduction_band_of_its_spin_eV": 0.0, "distance_to_the_conduction_bottom_of_the_other_spin_eV": 2.93, "hole_mass_mₑ": 9.7, "hole_masses_by_direction_mₑ": {"along a": 4.8, "along b": 11, "normal to the ab plane": "over 50"}, "hole_density_of_states_mass_mₑ": 6.6, "effective_density_of_valence_states_at_300_K_per_cm3": 4.2e+20, "valence_top_at": "zone-boundary point k = (0, 0, 0.5)", "distance_to_the_next_valence_band_of_its_spin_eV": 0.0, "distance_to_the_valence_top_of_the_other_spin_eV": 0.9}, "structure": {"cell": {"a": 5.8, "b": 5.936, "c": 8.403, "beta": 94.08}, "sites": [["K", "2e", 0.0661, 0, 0.7619], ["K", "2e", 0.4795, 0.4865, 0.2656], ["Na", "1a", 0, 0.5109, 0], ["Na", "1d", 0.5, 0.9872, 0.5], ["Fe", "1b", 0, 0.4903, 0.5], ["H", "1c", 0.5, 0.2629, 0], ["H", "2e", 0.3618, 0.893, 0.1283], ["F", "2e", -0.0005, 0.4892, 0.7315], ["F", "2e", 0.237, 0.719, 0.5135], ["F", "2e", 0.2372, 0.2587, 0.5119], ["F", "2e", 0.2511, 0.7947, 0.0381], ["F", "2e", 0.3038, 0.2797, 0.9844], ["F", "2e", 0.4614, 0.9775, 0.2361]], "relaxed_in": "r²SCAN+U (U = 2.5 eV on Fe)", "starting_structure": "a calculated one from the Materials Project"}, "ground_state": {"method": "r²SCAN+U", "program": "dft", "energy_above_hull_meV_per_atom": 21, "magnetic_order": "ferromagnetic", "kind_of_order_is_decided_in_this_method": false}, "notes_on_the_results": {"notes": ["Electrons, whose edge lies at Γ: 72 mₑ along a, 80 along b and over 4600 normal to the ab plane, with a harmonic mean of 110. Their density-of-states mass, that of one band with both spins which would hold as many carriers as all their valleys do, is 21.0 mₑ. At the edge's own wavevector, the next band of its spin lies 0.03 eV higher. Among the states within 0.1 eV of the edge, that vertical distance falls to zero. The other spin's edge lies about 2.93 eV higher.", "Holes, whose edge lies at the zone-boundary point k = (0, 0, 0.5): 4.80 mₑ along a, 10.8 along b and 140 normal to the ab plane, with a harmonic mean of 9.73. Their density-of-states mass, that of one band with both spins which would hold as many carriers as all their valleys do, is 6.55 mₑ. At the edge's own wavevector, the next band of its spin lies 0.19 eV lower. Among the states within 0.1 eV of the edge, that vertical distance falls to zero. The other spin's edge lies about 0.90 eV lower.", "HSE06 puts the conduction bottom at zone-boundary point k = (0, 0, 0.5), so the electrons' masses may differ from these.", "HSE06 puts the valence top at Γ, so the holes' masses may differ from these.", "The remaining notes are on the crystal's structure and ground state.", "The magnetic order is undecided, since the lowest states are too close to rank with confidence.", "The gap depends on the order: in r²SCAN+U and on the same k-points, another state, with opposed spins and no net moment, has a gap that is 0.11 eV wider."], "on_the_method": {"known_error": "We have no test on magnets or on bands as narrow as its electrons' and holes', whose masses depend strongly on the functional and the U, and whose real carriers often hop as small polarons."}}, "run_times": {"this_property": ["r²SCAN+U single point with band energies, 5 runs (22 atoms, 150 k-points, spin-polarised): from 29 s (bands at 2 k-points) to 2.1 min (bands at 320 k-points) on 16 vCPUs (Intel Xeon), summing to 6.5 min.", "BoltzTraP2, band interpolation and Boltzmann transport (22 atoms, 5 bands, 323 irreducible k-points): 4 s on 4 vCPUs (Intel Xeon).", "Together these used 1.8 vCPU-hours."]}}